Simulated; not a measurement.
{"material": "Rh(111) on Na₂O(111) (antifluorite structure)", "family": "metal films on oxides and halides", "design": {"metal": "Rh(111)", "substrate": "Na2O(111)"}, "interface": "Rh(111) on Na₂O(111) (antifluorite structure)", "metal_structure": "fcc", "model": "A clean film on a clean face, at 0 K. It is strained to a common cell with at least six of its atoms to a layer, and never to a smaller one or a multiple of that, even where the two lattices match, so it usually meets the face at many different sites. The work of adhesion is the work to part them, or twice the metal's surface energy if that is less. The contact angle follows from it by the Young–Dupré equation.", "method": "r²SCAN+rVV10 with PAW at 450 eV, in the DFT code. The learned potential PET-MAD searched for the face's reconstruction and the film's placing, and DFT relaxed the lowest that it found, with the ceramic's lower half held and the film's outer layers rigid. There is no dipole correction. Each material's crystal and surface energy, and an insulator's band edges, were calculated once beforehand, and aren't among this design's timed runs.", "check_against_measurements": {"summary": "The work of adhesion was compared with published wetting, mostly read at second hand (Harding 1970, Ogino 1973, Li 1992, Gladkikh 2015, and others). Nearly all is of liquid drops, whose works were divided by 0.78, the median ratio of the liquids' measured tensions to the calculated surface energies. On 46 pairs, changes were 0.73 J/m² off, against 0.84 for predicting none, but changes of substrate alone were no better than predicting none, and Fe, Co and Ni on silica came out about 1 J/m² too low. So the least change is supported only for a change of metal. A single contact angle, fitted to all pairs, does better, at 0.60. Pairs that reacted in the laboratory were left out, though some are allowed here, such as Ti on MgO. The angle was not scored, and the height and the barrier are unchecked. Three pairs that were found later, on Y₂O₃ and BaTiO₃, were missed by 0.4 to 0.6 J/m², and leave those figures nearly as they are. Only 16 of the listed crystals were compared, so the rest are unchecked, as are films of Sb, Bi and compounds.", "properties": {"work of adhesion": {"bar": "missed, with an error in a change of 0.73 J/m² where at most 0.45 was allowed, and 73% of signs right where 80% were needed", "least_change_taken_as_resolved": "0.8 J/m²"}}, "failed": {"a work of adhesion's change between two substrates": "an error in a change of 0.68 J/m², against a bar of 0.45 and 0.60 for predicting no change"}}, "known_limit": "The work to part is the strained film's, while the metal's surface energy is the unstrained one. The contact angle, the cap on the work of adhesion and any interface energy therefore mix the two, and may be biased where the strain changes the film's area by over 5%, as it does in this cell. The size of that bias wasn't calculated.", "work_of_adhesion_J_per_m2": 0.73, "work_to_part_J_per_m2": 0.73, "work_to_part_before_sides_relax_J_per_m2": 0.79, "work_to_part_by_PET_MAD_J_per_m2": 0.48, "given_back_as_sides_relax_J_per_m2": {"film": 0.01, "ceramic": 0.06}, "contact_angle_degrees": 137, "metal_surface_energy_J_per_m2": 2.67, "ceramic_surface_energy_mean_of_both_faces_J_per_m2": 0.49, "first_layer_above_highest_ceramic_atom_angstrom": 2.86, "first_layer_to_nearest_ceramic_atom": {"Rh–Na": {"least_angstrom": 2.97, "mean_angstrom": 3.2, "film_atoms": 9, "film_atoms_near_the_least": 6, "near_means_within_angstrom": 0.35}, "Rh–O": {"least_angstrom": 3.84, "mean_angstrom": 4.09, "film_atoms": 9, "film_atoms_near_the_least": 6, "near_means_within_angstrom": 0.35}}, "in_the_top_angstrom_of_a_cell_of_the_bare_face": "1 Na and 1 O", "area_angstrom2": 52.0, "film_principal_strains": [-0.036, -0.036], "angle_as_laid_between_film_shortest_in_plane_bond_and_face_shortest_repeat_degrees": 0.0, "k_mesh": [4, 4, 1], "electron_barrier_with_HSE06_edges_eV": 2.57, "ceramic_HSE06_gap_on_its_mesh_eV": 3.55, "barrier_range_over_the_middle_atoms_eV": 0.1, "barrier_definition": "The bulk's HSE06 conduction edge, lined up on the electrostatic potential at the slab's middle atoms, less the slab's r²SCAN+rVV10 Fermi level. The range is the span of those atoms' line-ups. That span is between single sites of a thin, relaxed slab, and isn't the mean's error. In 173 test designs the innermost atoms alone moved the mean by at most about 0.25 eV.", "bulk_HSE06_and_r2SCAN_edges_seconds_on_16_CPUs": 11, "crystals": ["Na₂O is indexed in Fm-3m, with a = 5.478 Å, as DFT relaxed it. It started from the Crystallography Open Database's entry 1010876, which PET-MAD relaxed first."], "structure_relaxed_by_PET_MAD": {"cell_angstrom": [[7.747, 0.0, 0.0], [3.873, 6.709, 0.0], [0.0, 0.0, 28.57]], "elements": ["Na", "Na", "Na", "Na", "O", "O", "O", "O", "Na", "Na", "Na", "Na", "Na", "Na", "Na", "Na", "O", "O", "O", "O", "Na", "Na", "Na", "Na", "Na", "Na", "Na", "Na", "O", "O", "O", "O", "Na", "Na", "Na", "Na", "Rh", "Rh", "Rh", "Rh", "Rh", "Rh", "Rh", "Rh", "Rh", "Rh", "Rh", "Rh", "Rh", "Rh", "Rh", "Rh", "Rh", "Rh", "Rh", "Rh", "Rh", "Rh", "Rh", "Rh", "Rh", "Rh", "Rh", "Rh", "Rh", "Rh", "Rh", "Rh", "Rh", "Rh", "Rh", "Rh"], "positions_angstrom": [[3.872, 2.235, 5.5], [5.809, 5.589, 5.5], [7.745, 2.235, 5.5], [9.682, 5.589, 5.5], [1.935, 1.116, 6.307], [3.872, 4.471, 6.307], [5.809, 1.116, 6.307], [7.745, 4.471, 6.307], [11.619, 6.707, 7.095], [9.682, 3.353, 7.095], [7.745, 6.707, 7.095], [5.809, 3.353, 7.095], [1.936, 1.118, 8.681], [3.873, 4.472, 8.681], [5.81, 1.118, 8.681], [7.747, 4.472, 8.681], [0.0, 0.0, 9.472], [1.937, 3.354, 9.472], [3.873, 0.0, 9.472], [5.81, 3.354, 9.472], [3.87, 2.234, 10.297], [5.808, 5.59, 10.298], [7.748, 2.234, 10.295], [9.683, 5.588, 10.298], [11.613, 6.71, 11.932], [9.678, 3.354, 11.933], [7.746, 6.708, 11.924], [5.808, 3.351, 11.923], [3.869, 2.238, 12.625], [5.802, 5.587, 12.625], [7.742, 2.236, 12.623], [9.68, 5.589, 12.63], [1.928, 1.113, 13.596], [3.876, 4.467, 13.571], [5.809, 1.126, 13.602], [7.734, 4.468, 13.595], [11.49, 2.992, 16.435], [10.201, 0.764, 16.52], [12.79, 5.244, 16.44], [8.904, 3.0, 16.434], [7.616, 0.768, 16.438], [10.191, 5.242, 16.432], [14.072, 3.002, 16.435], [12.775, 0.763, 16.513], [15.362, 5.243, 16.515], [12.778, 3.746, 18.645], [11.488, 1.514, 18.696], [14.067, 5.979, 18.698], [10.198, 3.745, 18.638], [8.902, 1.512, 18.679], [11.488, 5.981, 18.642], [15.362, 3.741, 18.676], [14.074, 1.511, 18.675], [16.657, 5.979, 18.692], [14.069, 4.492, 20.883], [12.778, 2.256, 20.883], [11.487, 0.019, 20.883], [11.487, 4.492, 20.883], [10.196, 2.256, 20.883], [8.904, 0.019, 20.883], [8.904, 4.492, 20.883], [7.613, 2.256, 20.883], [6.322, 0.019, 20.883], [11.487, 3.001, 23.07], [10.195, 0.765, 23.07], [12.778, 5.237, 23.07], [8.904, 3.001, 23.07], [7.613, 0.765, 23.07], [10.195, 5.237, 23.07], [14.069, 3.001, 23.07], [12.778, 0.765, 23.07], [15.36, 5.237, 23.07]]}, "structure_relaxed_by_DFT": {"cell_angstrom": [[7.747, 0.0, 0.0], [3.873, 6.709, 0.0], [0.0, 0.0, 28.57]], "elements": ["Na", "Na", "Na", "Na", "O", "O", "O", "O", "Na", "Na", "Na", "Na", "Na", "Na", "Na", "Na", "O", "O", "O", "O", "Na", "Na", "Na", "Na", "Na", "Na", "Na", "Na", "O", "O", "O", "O", "Na", "Na", "Na", "Na", "Rh", "Rh", "Rh", "Rh", "Rh", "Rh", "Rh", "Rh", "Rh", "Rh", "Rh", "Rh", "Rh", "Rh", "Rh", "Rh", "Rh", "Rh", "Rh", "Rh", "Rh", "Rh", "Rh", "Rh", "Rh", "Rh", "Rh", "Rh", "Rh", "Rh", "Rh", "Rh", "Rh", "Rh", "Rh", "Rh"], "positions_angstrom": [[3.872, 2.235, 5.5], [5.809, 5.589, 5.5], [7.745, 2.235, 5.5], [9.682, 5.589, 5.5], [1.935, 1.116, 6.307], [3.872, 4.471, 6.307], [5.809, 1.116, 6.307], [7.745, 4.471, 6.307], [11.619, 6.707, 7.095], [9.682, 3.353, 7.095], [7.745, 6.707, 7.095], [5.809, 3.353, 7.095], [1.936, 1.118, 8.681], [3.873, 4.472, 8.681], [5.81, 1.118, 8.681], [7.747, 4.472, 8.681], [0.0, 0.0, 9.472], [1.937, 3.354, 9.472], [3.873, 0.0, 9.472], [5.81, 3.354, 9.472], [3.874, 2.233, 10.277], [5.812, 5.592, 10.277], [7.746, 2.236, 10.276], [9.681, 5.592, 10.278], [11.62, 6.706, 11.904], [9.686, 3.356, 11.904], [7.746, 6.709, 11.924], [5.807, 3.356, 11.906], [3.872, 2.24, 12.614], [5.806, 5.589, 12.612], [7.747, 2.236, 12.61], [9.687, 5.588, 12.616], [1.922, 1.126, 13.582], [3.871, 4.474, 13.583], [5.824, 1.125, 13.586], [7.75, 4.456, 13.583], [11.486, 2.992, 16.421], [10.199, 0.761, 16.484], [12.785, 5.241, 16.43], [8.901, 2.998, 16.423], [7.614, 0.766, 16.428], [10.188, 5.24, 16.41], [14.07, 3.0, 16.427], [12.772, 0.762, 16.472], [15.358, 5.242, 16.475], [12.78, 3.748, 18.642], [11.49, 1.513, 18.674], [14.071, 5.984, 18.677], [10.197, 3.748, 18.634], [8.905, 1.513, 18.664], [11.488, 5.984, 18.639], [15.363, 3.746, 18.66], [14.073, 1.513, 18.66], [16.655, 5.984, 18.669], [14.071, 4.493, 20.872], [12.78, 2.257, 20.872], [11.489, 0.02, 20.872], [11.489, 4.493, 20.872], [10.198, 2.257, 20.872], [8.907, 0.02, 20.872], [8.907, 4.493, 20.872], [7.616, 2.257, 20.872], [6.324, 0.02, 20.872], [11.489, 3.002, 23.059], [10.198, 0.766, 23.059], [12.78, 5.238, 23.059], [8.907, 3.002, 23.059], [7.616, 0.766, 23.059], [10.198, 5.238, 23.059], [14.071, 3.002, 23.059], [12.78, 0.766, 23.059], [15.362, 5.238, 23.059]]}, "run_times": ["search of a film's placings with PET-MAD (72 atoms): 37 s on 16 vCPUs (Intel Xeon).", "r²SCAN+rVV10 relaxation of a slab, 5 runs (36 to 72 atoms): 26 to 195 s each on 16 vCPUs (AMD EPYC).", "r²SCAN+rVV10 levels of a slab (72 atoms): 88 s on 16 vCPUs (AMD EPYC)."]}